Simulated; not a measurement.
{"formula": "C10H10Li2O8S2", "space_group": "P2_1/c", "property": "effective masses", "method": {"name": "r²SCAN+rVV10 without spin–orbit coupling or phonons, as the bare bands' conductivity masses, averaged over each edge's carriers at 300 K", "program": "The DFT code and BoltzTraP2 26.3.1"}, "notes": ["A carrier's mass is the harmonic mean over directions.", "The distance to the next band is the least at one k-point, among the states within 0.1 eV of the edge.", "Values are capped at 50 mₑ. A heavier mass is only rough, and the interpolation's noise can make it far too light.", "Coordinates of k are in the reciprocal axes of the conventional cell.", "The remaining notes are on the crystal's structure and ground state.", "The gap in r²SCAN+rVV10 is typically 20 to 30% too narrow, by our tests."], "caution": "Some of these results are doubtful; see the notes after them.", "values": {"electron_mass_mₑ": 5.4, "electron_masses_by_direction_mₑ": {"along b": 2.4, "along c": 7.1, "normal to the bc plane": "over 50"}, "electron_density_of_states_mass_mₑ": 5.2, "effective_density_of_conduction_states_at_300_K_per_cm3": 3e+20, "conduction_bottom_at": "zone-boundary point k = (0.5, 0, 0)", "distance_to_the_next_conduction_band_eV": 0.0, "hole_mass_mₑ": 3.5, "hole_masses_by_direction_mₑ": {"along b": 2.1, "along c": 2.7, "normal to the bc plane": "over 50"}, "hole_density_of_states_mass_mₑ": 4.0, "effective_density_of_valence_states_at_300_K_per_cm3": 2e+20, "valence_top_at": "zone-boundary point k = (0.5, 0, 0)", "distance_to_the_next_valence_band_eV": 0.11}, "structure": {"cell": {"a": 10.733, "b": 7.766, "c": 7.928, "beta": 102.41}, "sites": [["Li", "4e", 0.0882, 0.1491, 0.2518], ["H", "4e", 0.1174, 0.6072, 0.9415], ["H", "4e", 0.1331, 0.046, 0.5718], ["H", "4e", 0.2781, 0.6681, 0.8163], ["H", "4e", 0.3204, 0.2477, 0.0391], ["H", "4e", 0.4992, 0.5667, 0.8413], ["C", "4e", 0.3343, 0.5852, 0.4265], ["C", "4e", 0.3566, 0.7471, 0.3697], ["C", "4e", 0.4162, 0.1993, 0.0498], ["C", "4e", 0.436, 0.0301, 0.9945], ["C", "4e", 0.4825, 0.6959, 0.883], ["O", "4e", 0.0947, 0.6717, 0.3523], ["O", "4e", 0.1347, 0.0155, 0.4534], ["O", "4e", 0.148, 0.1206, 0.7907], ["O", "4e", 0.1653, 0.031, 0.0886], ["S", "4e", 0.1742, 0.5218, 0.4156]], "relaxed_in": "r²SCAN+rVV10", "starting_structure": "a measured one from the Crystallography Open Database"}, "ground_state": {"method": "r²SCAN+rVV10", "program": "dft", "energy_above_hull_meV_per_atom": 151, "magnetic_order": "none"}, "notes_on_the_results": {"notes": ["Electrons, whose edge lies at the zone-boundary point k = (0.5, 0, 0): 2.43 mₑ along b, 7.08 along c and 270 normal to the bc plane, with a harmonic mean of 5.40. Their density-of-states mass, with all bands and valleys, is 5.24 mₑ. At the edge's own wavevector, the next band lies 0.18 eV higher. Among the states within 0.1 eV of the edge, that vertical distance falls to zero.", "Holes, whose edge lies at the zone-boundary point k = (0.5, 0, 0): 2.09 mₑ along b, 2.70 along c and 430 normal to the bc plane, with a harmonic mean of 3.52. Their density-of-states mass, with all bands and valleys, is 4.03 mₑ. At the edge's own wavevector, the next band lies 0.24 eV lower. Among the states within 0.1 eV of the edge, that vertical distance falls to about 0.11 eV."], "on_the_method": {"known_error": "We have no test on bands as narrow as its electrons' and holes', whose masses depend strongly on the functional, and whose real carriers often hop as small polarons."}}, "run_times": {"this_property": ["r²SCAN+rVV10 single point with band energies, 5 runs (64 atoms, 18 k-points): from 21 s (bands at 32 k-points) to 70 s (bands at 320 k-points) on 16 vCPUs (AMD EPYC), summing to 4.2 min.", "BoltzTraP2, band interpolation and Boltzmann transport (64 atoms, 4 bands, 269 irreducible k-points): 3 s on 4 vCPUs (Intel Xeon).", "Together these used 67 vCPU-minutes."]}}